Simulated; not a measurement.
{"formula": "WIr2Pt4", "space_group": "C2/m", "property": "plasma frequency and Fermi velocity", "method": {"name": "r²SCAN", "program": "The DFT code and BoltzTraP2 26.3.1", "known_error": "In our tests on 28 metals, its plasma frequencies missed the measured ones by 13% in the median and were mostly too high, most of all in the magnets Fe and FeSn, at 1.7 and 2.6 times the measured."}, "notes": ["BoltzTraP2 interpolated the bands from 4095 irreducible k-points. The sums over the Fermi surface are at 300 K, without spin–orbit coupling. The plasma frequency is Drude's, unscreened. All electrons are taken to have one mean free path λ, which isn't calculated. Correlations that make electrons heavier are left out."], "structure": {"cell": {"a": 8.745, "b": 3.895, "c": 6.238, "beta": 99.03}, "sites": [["W", "2a", 0, 0, 0], ["Ir", "4i", 0.2885, 0, 0.8715], ["Pt", "4i", 0.1488, 0, 0.4188], ["Pt", "4i", 0.4355, 0, 0.2826]], "relaxed_in": "r²SCAN", "starting_structure": "a calculated one from the Alexandria database"}, "values": {"plasma_frequency_eV": 4.48, "rms_fermi_velocity_1e5_m_per_s": 3.94, "resistivity_times_mean_free_path_1e-16_ohm_m2": 10.8, "lowest_plasma_frequency_eV": 4.0, "highest_plasma_frequency_eV": 4.8, "resistivity_times_mean_free_path_along_best_axis_1e-16_ohm_m2": 9.68, "resistivity_times_mean_free_path_along_worst_axis_1e-16_ohm_m2": 13.5}, "ground_state": {"method": "r²SCAN", "program": "dft", "energy_above_hull_meV_per_atom": 62, "magnetic_order": "none"}, "notes_on_the_results": {"notes": ["The plasma frequency is 4.80 eV at 15° from a, 4.59 along b and 4.00 at 15° from the normal to the ab plane, with a root mean square of 4.48. On their own k-mesh, these sums have 0.74 states per eV and atom at the Fermi level.", "The resistivity times λ is 9.68 × 10⁻¹⁶ Ω m² at 6° from a, 9.86 along b and 13.5 at 6° from the normal to the ab plane, with a harmonic mean of 10.8."]}, "run_times": {"this_property": ["r²SCAN single point with band energies, 9 runs (7 atoms, 480 k-points): from 10 s (bands at 216 k-points) to 19 s (bands at 1,365 k-points) on 16 vCPUs, summing to 2.2 min.", "BoltzTraP2, band interpolation and Boltzmann transport, 3 runs (7 atoms, 6 bands): from 4 s (216 irreducible k-points) to 12 s (1,403 irreducible k-points) on 4 vCPUs (AMD EPYC), summing to 21 s.", "BoltzTraP2, band interpolation and Boltzmann transport (7 atoms, 6 bands, 4,095 irreducible k-points): 48 s on 32 vCPUs (AMD EPYC).", "Together these used 62 vCPU-minutes."]}}